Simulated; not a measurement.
{"step": "Rh(EtCp)* + H* → Rh* + EtCpH*", "abbreviations": {"EtCpH": "1-ethylcyclopentadiene, C7H10", "EtCp": "ethylcyclopentadienyl, C7H9"}, "face": "Rh(111)", "about": "Part of a network of reactions for the thermal atomic layer deposition of Rh on itself. The slab was cut from the crystal at rev-vdW-DF2's lattice (a = 3.811 Å), and is 6.6 Å thick, with its lowest 50% of atoms held. In rev-vdW-DF2's tests of this slab with Cl, CO and an adatom, a finer k-mesh than the energies' moved an energy of adsorption by up to 0.01 eV (0.6%), a wider cell (where the site was the same) by 0.04 eV (2.1%), and more held layers by 0.06 eV (3.0%), where the percentages are of those energies' mean size. The clean slab has no moment in rev-vdW-DF2, but r²SCAN+rVV10 has a magnetic state that is 3 meV an atom lower, which isn't used.", "method": "Plane-wave PAW DFT in our DFT code. rev-vdW-DF2 made the structures and vibrations, from starts that learned potentials proposed, and r²SCAN+rVV10, optB88-vdW and RPBE are single points on those structures. optB88-vdW is close kin to rev-vdW-DF2, so their agreement shows little, and RPBE has no dispersion, so it binds large fragments too weakly. A star marks what is adsorbed. Each fragment is alone in its cell on a clean face, where a film that grows is crowded and rough. Energies are electronic, with no zero-point energy unless they say so. The slab is Rh64, with its lowest 32 atoms held, in a cell of 1.01 nm² by 27.5 Å, with a dipole correction. Its k-mesh is 2×2 shifted for structures and 3×3 shifted for energies, which are extrapolated from a Gaussian smearing of 0.2 eV. Each energy had a search for lower electronic states. rev-vdW-DF2's also tested for a magnet, and the other methods have spin only where it found one. Wavenumbers are with the slab held still, so by the reduced mass the stretch of a bond to one of its atoms is too low, by up to about half where that atom is much the lighter. Reactants and products are each at their lowest found, and apart, from runs that aren't among those timed here. Atoms count as bonded within 1.22 times the sum of their covalent radii plus 0.1 Å, and hollows of different stacking aren't told apart.", "search": "The learned potential PET-MAD began 64 scans, and refined the lowest. Another learned potential climbed from 32 copies of the lowest tops. DFT tried 1 of the lowest paths, and a lower one may exist. Moves between sites and conformers are taken to be faster than the step. One calculator jumped between all these structures, which is the likely cause of any warning on its trajectory's energy.", "known_errors": ["Against 15 barriers of small molecules on Ru, Rh, Ir and NiAl, derived from measurements (three are those of functionals that match molecular beams, one of them RPBE), the mean absolute error was 0.41 eV (46% of the mean size) in rev-vdW-DF2, 0.50 (55%) in r²SCAN+rVV10, 0.35 (39%) in optB88-vdW and 0.16 (18%) in RPBE. On average rev-vdW-DF2 put the 7 from the gas 0.56 eV (77%) too low, the 5 splittings on the surface 0.29 eV (31%) too low and the 3 recombinations 0.28 eV (22%) too high. In rev-vdW-DF2, 29 differences between them of over 0.2 eV (0.87 on average) were 58% off, and 86% had the right sign. So rev-vdW-DF2 missed our pass mark (0.2 eV and 25%, with differences under 50% off and 85% right in sign). RPBE met it. Trends between faces are barely tested. No measured case had a halogen, a precursor or a large ligand, or was on Mo or a silicide.", "In all 26 whole reactions that were checked against tabulated enthalpies (of metal halides, carbonyls and RuO₄), all four methods put the way from the gaseous precursor to the film too far uphill, by a mean 1.6 to 1.9 eV a molecule (47% to 57% of the mean size). Their spread doesn't show this error, and how it's shared among the steps is unknown.", "A random 162 steps were searched again on PET-MAD alone, about three times as hard and from another seed. In rev-vdW-DF2 its top was over 0.1 eV lower (about 14% of a typical barrier) in 24, and that much higher in 11. Only 10 of the lower ones were converged saddles that lead to the products, and those were at most 0.5 eV lower.", "As a test of the program alone, VASP made r²SCAN+rVV10 single points on the same structures for 1099 steps of smaller fragments without spin. Its barriers differed from our DFT code's by a mean 0.004 eV (0.6% of their mean size), and by at most 0.03."], "outcome": "The top is a saddle that was converged on DFT's forces, with a negative curvature along its mode. DFT relaxations from its two sides gave the structures before and after it. Those could stop at 0.05 eV/Å, so either may be a shelf and no true minimum. It's the highest point of a path of several stages, not all of which DFT followed.", "top_above_the_reactants_eV": {"r²SCAN+rVV10": 1.43, "optB88-vdW": 1.46, "RPBE": 1.76}, "reaction_energy_eV": {"rev-vdW-DF2": 0.78, "r²SCAN+rVV10": 0.81, "optB88-vdW": 0.78, "RPBE": 1.41, "range": "0.63 eV, 67% of their mean size (0.03 eV without RPBE)", "signs": "agree"}, "rates": {"about": "By transition-state theory, at kT/h over the highest in free energy of the top and the two sides, with no tunnelling, diffusion or count of equivalent paths. Where two fragments meet, a constant is per site, and is to be multiplied by both coverages. The adsorbate's atoms vibrate harmonically on a rigid slab, with imaginary modes and those under 50 cm⁻¹ raised to that, which understates the entropy of what is loosely bound.", "°C": [200, 300, 400], "forward": {"rev-vdW-DF2_zero_point_change_to_the_top_eV": -0.1, "rev-vdW-DF2_prefactor_over_the_top_at_300_°C_per_s": "5.7e+12", "log10_rate_constant_per_s": {"rev-vdW-DF2": [-0.8, 1.6, 3.3], "r²SCAN+rVV10": [-1.4, 1.1, 2.9], "optB88-vdW": [-1.8, 0.8, 2.7], "RPBE": [-4.9, -1.8, 0.4], "range": [4.1, 3.4, 2.9], "range_without_RPBE": [1.0, 0.8, 0.6]}}, "backward": {"rev-vdW-DF2_zero_point_change_to_the_top_eV": -0.15, "rev-vdW-DF2_prefactor_over_the_top_at_300_°C_per_s": "6.0e+13", "log10_rate_constant_per_s": {"rev-vdW-DF2": [9.1, 10.0, 10.6], "r²SCAN+rVV10": [8.8, 9.7, 10.4], "optB88-vdW": [8.1, 9.2, 9.9], "RPBE": [11.6, 12.1, 12.4], "range": [3.5, 2.9, 2.5], "range_without_RPBE": [1.0, 0.8, 0.7]}}}, "in_rev-vdW-DF2": {"apart": {"Rh(EtCp)*": "Rh to 3 Rh", "H*": "H to 3 Rh", "Rh*": "Rh to 3 Rh", "EtCpH*": "C to 1 Rh (×4)"}, "along_the_path": {"before": {"eV_against_the_top_on_the_structures_mesh": -0.93, "parting_Rh1–C9_Å": 2.12, "forming_C16–H18_Å": 3.84, "bonded": "Rh to 3 Rh; C to 1 Rh (×2); C to 2 Rh; H to 1 Rh"}, "top": {"eV_against_the_top_on_the_structures_mesh": 0.0, "parting_Rh1–C9_Å": 2.04, "forming_C16–H18_Å": 1.6, "bonded": "Rh to 3 Rh; C to 1 Rh (×3)"}, "after": {"eV_against_the_top_on_the_structures_mesh": -0.49, "parting_Rh1–C9_Å": 2.04, "forming_C16–H18_Å": 1.11, "bonded": "Rh to 4 Rh; C to 1 Rh (×3)"}}, "at_the_top": {"bonds_to_the_slab_Å": {"Rh1–Rh(s)": [2.49, 2.52, 2.72], "C10–Rh(s)": [2.21], "C12–Rh(s)": [2.19], "C14–Rh(s)": [2.15]}, "own_bonds_Å": {"C2–C6": 1.54, "Rh1–C9": 2.04, "C6–C9": 1.51, "C9–C10": 1.48, "C10–C12": 1.47, "C12–C14": 1.48, "Rh1–C16": 2.25, "C9–C16": 1.47, "C14–C16": 1.51, "Rh1–H18": 1.63}, "bader_charge_e": -0.01, "bader_charges_e": {"Rh1": 0.13, "C2": 0.03, "C6": 0.06, "C9": -0.06, "C10": -0.09, "C12": -0.13, "C14": -0.08, "C16": -0.07}, "work_function_eV": {"clean": 5.43, "with_it": 4.06}, "d_band_centre_of_the_bonded_atoms_when_clean_eV": -1.77, "largest_move_of_a_slab_atom_Å": 0.25, "wavenumbers_cm-1": "873i 39 59 64 88 98 112 144 179 217 266 302 311 347 389 409 535 600 666 710 741 770 806 839 880 899 932 947 974 996 1015 1028 1120 1173 1210 1243 1247 1288 1297 1343 1358 1427 1445 1453 1765 2818 2914 2944 2957 3011 3015 3019 3029 3042", "structure_Å": "Rh1 0.00 0.00 2.01; C2 0.42 -2.50 5.45; H3 1.10 -2.37 6.30; H4 0.50 -3.54 5.11; H5 -0.61 -2.35 5.81; C6 0.75 -1.52 4.32; H7 0.69 -0.49 4.70; H8 1.79 -1.68 3.99; C9 -0.16 -1.70 3.13; C10 -0.06 -2.89 2.27; H11 0.75 -3.61 2.45; C12 -1.42 -3.37 1.98; H13 -1.72 -4.41 2.24; C14 -2.34 -2.25 2.28; H15 -3.34 -2.48 2.66; C16 -1.55 -1.24 3.06; H17 -2.04 -0.77 3.92; H18 -1.62 0.10 2.19; Rh(s) 1.46 0.29 -0.02; Rh(s) 0.13 -2.06 0.23; Rh(s) -1.38 0.30 -0.04; Rh(s) -1.31 -4.39 0.05; Rh(s) -2.67 -2.05 0.16"}}, "run_times": ["a search for a fragment's poses with the learned potential PET-MAD (81 atoms): 461 s on 16 vCPUs (AMD EPYC).", "a search for a step's saddles with the learned potential PET-MAD (82 atoms): 3,937 s on 16 vCPUs (Intel Xeon).", "rev-vdW-DF2 search for a saddle and its ends in our DFT code, with the learned potential PET-MAD choosing the steps (82 atoms): 794 s on 16 vCPUs (AMD EPYC).", "rev-vdW-DF2 relaxation of a slab in our DFT code (64 atoms): 27 s on 16 vCPUs (AMD EPYC).", "rev-vdW-DF2 single point on a slab in our DFT code, with a search for lower electronic states, 3 runs (64 to 82 atoms): 22 to 1,139 s each on 16 vCPUs (AMD EPYC, Intel Xeon).", "r²SCAN+rVV10 single point on a slab in our DFT code, with a search for lower electronic states, 2 runs (64 to 82 atoms): 122 to 556 s each on 16 vCPUs (AMD EPYC, Intel Xeon).", "optB88-vdW single point on a slab in our DFT code, with a search for lower electronic states, 2 runs (64 to 82 atoms): 34 to 61 s each on 16 vCPUs (AMD EPYC).", "RPBE single point on a slab in our DFT code, with a search for lower electronic states, 2 runs (64 to 82 atoms): 29 to 51 s each on 16 vCPUs (AMD EPYC).", "searches for saddles and their ends with a learned potential, and not DFT (82 atoms): 26 s on one shared H100.", "rev-vdW-DF2 force constants of an adsorbate by finite differences in our DFT code, 3 runs (82 atoms): 546 to 2,213 s each on 16 vCPUs (AMD EPYC, Intel Xeon)."]}